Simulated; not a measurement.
{"formula": "Ag2GaAlTe4", "space_group": "I-4", "property": "point defect", "of": {"defect": "Sr on Ag's site", "site": ["Ag", "2a", 0, 0, 0]}, "method": {"name": "r²SCAN+rVV10 supercell at one k-point, searched from several starting structures in PBEsol, corrected for its size, and set against HSE06's band edges", "program": "VASP 6.6.1, with our DFT code for the band edges and the permittivity, and pydefect 0.10.1 for the correction", "known_error": "Twenty donors' levels were 0.15 eV from measured ones on average, but the seven deeper than 0.1 eV were 0.4 off and the worst 1.4; formation energies were 0.5 eV off for Schottky and Frenkel pairs, nearly all in halides, and a like calculation of neutral oxygen vacancies was 0.8 eV off."}, "notes": ["Charges from +1 to −1 were calculated, in a supercell of 48 atoms whose images lie 11.7 Å apart. There, at one mean-value k-point, away from Γ, VASP relaxed eleven defect structures with PBEsol, and then, with r²SCAN+rVV10, the best at each charge that the defect held. A relaxation stops, often at its first step in the second functional, once it is predicted to gain under 4 meV more in the first or 8 meV in the second, and that gain is counted. One that runs out of steps may have up to 50 meV left. The size correction (after Kumagai and Oba) uses a static permittivity of 10.6 to 10.8 by axis. Of two sites it is on the one that is lowest at a charge of +1, by 0.02 eV in PBEsol. Its other charges were started only there, and on another site its levels may differ.", "Only the nearest neighbours are listed, so longer bonds may be left out.", "The remaining notes are on the crystal's structure and ground state.", "r²SCAN+rVV10 puts Cu's and Ag's filled d levels too high, so such a compound's gap is typically 0.6 to 1.1 eV too narrow, and can close.", "With spin–orbit coupling a gap in r²SCAN+rVV10 is usually too narrow, so it needn't be nearer the real one than the gap without."], "caution": "Some of these results are doubtful; see the notes after them.", "values": {"stable_charges": null, "transition_levels": null, "formation_energy_with_fermi_level_at_valence_band_top_eV": null, "formation_energy_with_fermi_level_in_mid_gap_eV": null}, "structure": {"cell": {"a": 6.339, "c": 12.021}, "sites": [["Ag", "2a", 0, 0, 0], ["Ag", "2c", 0, 0.5, 0.25], ["Ga", "2b", 0, 0, 0.5], ["Al", "2d", 0, 0.5, 0.75], ["Te", "8g", 0.2305, 0.25, 0.6254]], "relaxed_in": "r²SCAN+rVV10", "starting_structure": "a calculated one from the Open Quantum Materials Database"}, "ground_state": {"method": "r²SCAN+rVV10", "program": "our DFT code", "energy_above_hull_meV_per_atom": 1, "magnetic_order": "none"}, "notes_on_the_results": {"notes": ["The band edges are HSE06's, by our DFT code, 1.6 eV apart. Aligned by the mean electrostatic potential, HSE06's valence-band top lies 0.29 eV below r²SCAN+rVV10's, and its conduction-band bottom 0.18 eV above r²SCAN+rVV10's, whose gap is 1.18 eV with the supercell's settings. These values leave out spin–orbit coupling, which narrows the ground state's gap by 0.17 eV. Unless it is said below, a deep level stays put while those edges move, so its depth changes by that edge's shift.", "The defect's levels aren't settled, since at a charge of −1 the whole cell rearranged. Started from the same rearrangement, the perfect supercell gains nothing that matters in PBEsol, so the rearrangement is the defect's own, and reaches too far for this cell.", "The study goes on without counting those runs of the defect, so none of the numbers below is settled. As the Fermi level rises through the gap, the defect's charge goes from +1 to 0, then −1. (+1/0) lies 1.51 eV above the valence-band top and 0.14 eV below the conduction-band bottom: its electron traps itself on and around one Ga (one with 4 Te neighbours), though it is at the point of spreading. That comes from the closed shell's own orbital, counted from the band edge, which avoids the self-interaction that spreads such a carrier. This level moves with that edge, so HSE06's shift is no part of its depth. In our tests an electron that spreads this far over its neighbours came out up to 1 eV deeper than in HSE06, where that charge often wasn't stable. (0/−1) isn't settled: it comes out 1.63 eV above the valence-band top and 0.01 eV below the conduction-band bottom, but would move towards the trapped electron's level by as much as that one is too deep. The crossing (+1/−1) doesn't depend on that, and lies 1.57 eV above the valence-band top.", "At a charge of +1, it has 4 Te at 3.10 Å, where Ag had 4 Te at 2.78 Å. At a charge of −1, it has 1 Ga at 3.06 Å, 4 Te at 3.10 to 3.32 Å and 1 Ag at 3.68 Å, where Ag had 4 Te at 2.78 Å, and lies 1.0 Å off the site, and one Te atom has moved 0.9 Å off its site. At a charge of 0 the defect has the trapped electron. 30% of its orbital is on one Ga, with 39% in all on three Te nearby. The Ga's 4 bonds to Te, of 2.60 to 2.63 Å, lengthen by between 0.11 and 0.16 Å. The Ga moves 0.40 Å relative to those neighbours. Farther out, one Sr at 4.61 Å moves most, by 1.02 Å.", "Formation energy, not settled: 1.77 eV with the Fermi level in mid-gap (0.95 eV at the valence-band top and 2.44 eV at the conduction-band bottom), under the conditions of growth that favour the defect most, with chemical potentials, counted from the elements at 0 K, of −3.81 eV for Sr and 0.00 eV for Ag, in equilibrium with elemental Ag, solid AgGaTe₂ from the Materials Project and solid SrAl₂Te₄ (structure by analogy).", "At a charge of −1 at least one starting structure didn't settle, or rearranged the whole cell, and is left out.", "These further numbers aren't settled. Another state at a charge of −1 isn't counted, since the whole cell rearranged. If it is counted, then by r²SCAN+rVV10's own states, at +1, 0 and −1, without the trapped one, (+1/−1) lies 0.29 eV below the conduction-band bottom. The distortion that traps the electron costs 0.45 eV, so that its light would peak at 1.06 eV."]}, "run_times": {"this_property": ["Our DFT code, r²SCAN single point, 2 runs (8 atoms): 11 s (36 k-points) and 14 s (144 k-points) on 4 vCPUs.", "Our DFT code, r²SCAN single point with band energies, 3 runs (8 atoms): from 9 s (75 k-points, bands at 4 k-points) to 19 s (36 k-points, bands at 62 k-points) on 4 vCPUs (AMD EPYC), summing to 39 s.", "Our DFT code, HSE06 single point with band energies (8 atoms, 75 k-points, bands at 4 k-points): 2.1 min on 16 vCPUs (AMD EPYC).", "Our DFT code, r²SCAN DFPT Γ-point phonons, permittivity and Born charges with their ground state (8 atoms, 5×5×5 k-mesh, 7×7×7 k-mesh for the density and further k-points of its own for the field's response): 86 s on 16 vCPUs (AMD EPYC).", "pydefect, finite-size charge corrections, 18 runs: 2 s each on 4 vCPUs, summing to 36 s.", "Its runs, timed or not, include those on the perfect crystal, and any on an element, but not those behind its hull of competing phases."]}}